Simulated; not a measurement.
{"material": "amorphous P₁₃Te₇₈Se₉", "family": "infrared chalcogenide glasses", "design": {"base": "Te", "second": "P", "second_percent": 13, "third": "Se", "third_percent": 9, "fourth": null, "fourth_percent": 0}, "nominal_atomic_percent": {"P": 13.0, "Se": 9.0, "Te": 78.0}, "method": "One cell of this glass, which learned potentials quenched from the melt and DFT then relaxed. One cell's values scatter about the glass's. The melts were cooled under a load, which was chosen to bring six trial glasses near their measured densities. So fast a quench leaves more disorder than a real glass has, and the composition may really crystallise or unmix. VASP then calculated the cells in r²SCAN+rVV10 at one k-point, without spin. A cell counts as relaxed if no force is over 0.15 eV/Å. A learned potential proposes how the ions follow a strain or a field, and directions in which it slides are pinned. That can leave one cell's modulus a fifth too high. The moduli are Voigt's averages, an upper bound. Neighbours are counted within 0.4 Å of the sum of their covalent radii but not across four-membered rings, and their means are over the atoms. The mean bond length averages each kind of bond's median. The formation energy is from the elements' crystals and molecules, whose runs had their own cutoff and k-meshes, with no correction. The electrons' responses are plain r²SCAN's. The spectrum is of independent electrons on a finer mesh, with the empty bands raised by HSE06's shift. Tauc's line is fitted where α is 100,000 to 400,000 per cm. The index is at 1550 nm, from that spectrum alone. The index leaves out the defects' absorption, below the Tauc gap or under 0.25 eV in r²SCAN. A nearly gapless cell's index can be a fifth from the others'.", "check_against_measurements": {"summary": "Against measurements on chalcogenide films and glasses, this method's mean error, and its root-mean-square error in a change, were: density 3% low and 4% (32 cases, and 1 with no value); Young's modulus 14% low and 20% (32 cases); index 7% high and 11% (18 cases); dielectric constant κ 4% high and 24% (8 cases, and 2 with no value); Tauc gap 22% low and 29% (27 cases). Over amorphous materials of all sorts, they were 1% high and 2% for 50 bond lengths, and 1% high and 13% for 53 coordination numbers. Between like materials the Tauc gap did no better than predicting no change. There were too few cases to judge dielectric constant κ. No formation energy or thermal conductivity was compared.", "properties": {"density": {"bar": "met", "least_change_taken_as_resolved": "10%"}, "Young's modulus": {"bar": "missed, with an error in a change of 20%, against a bar of 13% and 44% for predicting no change", "least_change_taken_as_resolved": "22%"}, "refractive index": {"bar": "missed, with an error in a change of 11%, against a bar of 3.5% and 22% for predicting no change", "least_change_taken_as_resolved": "13%"}, "mean bond length": {"bar": "missed, with an error in a change of 2.7% among films, against a bar of 2% and 22% for predicting no change", "least_change_taken_as_resolved": "4%"}, "mean coordination number": {"bar": "missed, with an error in a change of 13% (15% among films), against a bar of 10% and 69% for predicting no change", "least_change_taken_as_resolved": "17%"}}, "failed": {"Tauc gap, between like materials": "an error in a change of 29%, against a bar of 9% and 24% for predicting no change"}}, "atoms_in_the_cell": {"P": 12, "Se": 9, "Te": 76}, "density_g_per_cm3": 5.367, "mean_coordination": 2.268, "mean_bond_length_angstrom": 2.698, "formation_energy_ev_per_atom": 0.136, "refractive_index": 4.781, "tauc_gap_ev": 0.455, "hse06_gap_between_levels_at_gamma_ev": 0.462, "failures": ["It gave no response to a field. Its gap in r²SCAN is under 0.25 eV, which is too narrow for a finite field.", "It gave no elastic constants. The learned potential, which proposes the ions' moves, kept sliding into other minima."], "structure_from_the_learned_potential": {"cubic_cell_side_angstrom": 14.867, "positions_angstrom": {"P": [[3.372, 7.643, 11.09], [12.885, 2.036, 14.574], [2.428, 7.703, 7.786], [9.77, 14.64, 5.292], [1.839, 6.765, 9.759], [4.941, 5.024, 9.234], [9.826, 2.65, 13.476], [5.052, 5.787, 7.11], [5.304, 7.059, 10.123], [4.667, 7.755, 8.041], [2.698, 4.826, 9.122], [2.734, 5.579, 6.992]], "Se": [[10.924, 0.783, 14.35], [8.299, 1.42, 5.868], [0.785, 13.793, 1.64], [2.865, 1.257, 13.99], [3.347, 9.773, 10.548], [11.736, 3.906, 13.772], [13.076, 2.481, 1.911], [6.303, 13.219, 7.044], [4.853, 4.4, 1.384]], "Te": [[5.275, 13.049, 12.875], [13.47, 6.63, 0.036], [0.402, 11.378, 4.855], [13.978, 8.123, 7.579], [14.856, 8.534, 4.981], [13.622, 3.115, 8.158], [10.082, 0.38, 2.809], [8.523, 0.072, 10.014], [1.232, 14.225, 7.671], [8.468, 12.732, 1.985], [11.404, 7.107, 6.801], [12.729, 14.328, 10.489], [4.832, 14.595, 10.667], [6.745, 1.293, 14.257], [9.134, 5.939, 12.126], [12.692, 2.233, 10.704], [8.418, 2.899, 9.645], [6.413, 10.732, 1.851], [9.503, 6.644, 14.818], [3.821, 1.639, 2.621], [10.451, 8.36, 2.596], [10.541, 4.293, 3.499], [13.08, 12.321, 6.396], [6.299, 2.82, 11.698], [8.298, 12.56, 5.495], [6.33, 0.127, 2.254], [8.436, 8.268, 4.47], [9.527, 8.481, 8.453], [9.122, 11.776, 10.932], [0.554, 4.03, 1.652], [1.219, 3.219, 4.169], [4.821, 1.95, 7.744], [3.053, 10.81, 6.345], [3.06, 6.965, 13.767], [1.34, 12.015, 11.999], [12.509, 6.763, 10.774], [10.138, 2.794, 7.09], [8.698, 12.558, 13.992], [0.181, 10.332, 9.925], [6.999, 10.115, 10.476], [6.352, 9.183, 13.085], [11.391, 10.782, 4.805], [2.009, 2.007, 8.108], [3.056, 4.421, 12.637], [3.629, 12.861, 8.733], [5.094, 0.146, 5.632], [13.478, 0.786, 6.666], [0.296, 8.175, 1.576], [6.448, 5.476, 12.598], [0.342, 3.564, 11.918], [14.706, 7.017, 12.396], [12.219, 9.841, 13.94], [11.01, 9.161, 11.37], [8.761, 9.359, 14.404], [2.756, 6.103, 1.716], [2.138, 14.453, 3.652], [5.979, 4.757, 3.624], [2.137, 1.379, 11.487], [2.979, 13.624, 14.541], [8.064, 6.143, 8.657], [12.493, 6.209, 3.715], [3.424, 10.225, 0.307], [5.642, 9.798, 7.057], [14.628, 5.209, 5.495], [12.113, 11.622, 2.224], [0.741, 10.222, 14.406], [12.799, 14.306, 2.515], [6.153, 7.543, 3.165], [10.767, 14.699, 8.354], [11.647, 12.538, 13.711], [14.342, 13.829, 12.991], [9.055, 5.167, 5.794], [3.038, 10.179, 3.279], [12.402, 11.068, 9.7], [8.263, 3.312, 0.501], [4.667, 12.569, 3.114]]}}, "structure_relaxed_by_dft": {"cubic_cell_side_angstrom": 14.941, "positions_angstrom": {"P": [[3.14, 7.76, 10.929], [12.905, 1.747, 14.548], [2.596, 7.71, 7.475], [10.043, 14.811, 5.395], [1.81, 6.86, 9.388], [5.072, 5.252, 9.358], [9.87, 2.573, 13.636], [5.401, 5.956, 7.214], [5.145, 7.369, 10.133], [4.763, 7.936, 8.016], [2.88, 4.971, 8.873], [3.136, 5.627, 6.746]], "Se": [[10.882, 0.627, 14.424], [8.658, 1.627, 5.708], [1.064, 13.436, 1.35], [3.014, 0.884, 14.106], [3.227, 9.921, 10.439], [11.921, 3.66, 13.719], [13.177, 2.26, 1.819], [6.267, 13.757, 7.068], [5.386, 4.156, 1.422]], "Te": [[5.821, 13.425, 12.899], [13.343, 6.724, 0.152], [0.291, 12.062, 5.437], [14.423, 8.324, 7.138], [14.801, 9.412, 4.644], [13.754, 3.751, 7.441], [10.27, 0.265, 2.888], [8.398, 0.149, 10.537], [0.687, 14.749, 7.589], [8.41, 12.467, 2.444], [11.76, 7.297, 7.12], [12.495, 0.403, 10.268], [4.858, 14.87, 10.678], [7.115, 1.213, 14.332], [9.406, 5.823, 12.507], [12.424, 3.135, 9.975], [8.185, 2.903, 9.735], [6.451, 10.461, 2.493], [9.66, 6.688, 0.184], [3.892, 1.354, 2.384], [10.093, 8.511, 3.046], [10.931, 4.162, 4.003], [12.683, 12.866, 6.304], [6.181, 2.908, 12.234], [8.408, 12.867, 5.878], [6.305, 14.681, 2.803], [8.267, 7.937, 5.005], [8.915, 8.997, 8.739], [9.272, 11.83, 11.483], [0.596, 3.566, 1.289], [1.387, 3.228, 3.896], [4.625, 2.212, 7.97], [2.864, 11.008, 6.808], [3.27, 6.558, 13.659], [1.235, 11.846, 11.963], [12.196, 6.77, 9.795], [10.139, 2.724, 7.632], [8.498, 12.585, 14.581], [0.046, 10.412, 9.731], [7.102, 10.427, 10.552], [6.52, 8.994, 13.122], [11.278, 10.867, 4.87], [1.855, 2.347, 8.369], [2.96, 4.119, 12.304], [3.296, 13.327, 8.272], [5.109, 0.62, 5.53], [13.408, 1.332, 6.244], [0.654, 7.706, 1.432], [6.639, 5.638, 12.903], [0.158, 3.875, 12.618], [14.322, 6.52, 12.505], [12.657, 9.806, 13.679], [11.067, 9.102, 11.245], [8.755, 9.449, 14.578], [3.035, 5.575, 1.376], [2.166, 14.363, 3.427], [5.886, 4.449, 3.881], [2.353, 0.847, 11.642], [3.294, 13.306, 14.687], [8.067, 6.402, 8.826], [12.754, 6.187, 3.715], [3.677, 9.997, 0.272], [5.598, 10.054, 7.033], [0.287, 5.54, 5.007], [12.058, 11.48, 2.222], [0.988, 9.766, 14.239], [12.834, 14.132, 2.431], [5.744, 7.192, 3.953], [10.362, 14.46, 8.706], [12.017, 12.53, 13.587], [14.446, 13.813, 12.906], [9.323, 5.235, 6.151], [2.743, 10.09, 2.943], [12.352, 11.055, 9.536], [8.535, 3.231, 0.752], [4.571, 12.214, 3.616]]}}, "run_times": ["melt and quench on a learned NEP in LAMMPS, and an anneal on PET-MAD-S 1.6, 6 runs (97 to 103 atoms): 1,034 to 1,278 s each on 4 vCPUs (AMD EPYC).", "r²SCAN+rVV10 relaxation in VASP, 6 runs (97 to 103 atoms): 1,816 to 3,158 s each on 16 vCPUs (AMD EPYC, Intel Xeon).", "a step, with no result, 4 runs: 68 to 190 s each on 16 vCPUs (AMD EPYC, Intel Xeon).", "r²SCAN+rVV10 elastic constants in VASP, with no result, 2 runs: 386 to 441 s each on 16 vCPUs (AMD EPYC).", "HSE06 levels in VASP, 4 runs (97 to 103 atoms): 218 to 289 s each on 16 vCPUs (AMD EPYC, Intel Xeon).", "r²SCAN optical spectrum in VASP, 4 runs (97 to 103 atoms): 473 to 1,149 s each on 16 vCPUs (AMD EPYC, Intel Xeon).", "r²SCAN+rVV10 elastic constants in VASP, 4 runs (97 to 103 atoms): 1,872 to 2,419 s each on 16 vCPUs (AMD EPYC)."]}